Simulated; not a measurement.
{"formula": "Ba2Au4ZnSn3", "space_group": "P-4m2", "property": "Mössbauer parameters", "of": {"nucleus": "119Sn"}, "method": {"name": "r²SCAN", "program": "dft", "known_error": "In our tests its isomer shifts missed 27 measured ones by 0.12 mm/s on average, and its splittings were typically a quarter off, and too large for tin(II)."}, "notes": ["The parameters are for atoms at rest. Velocities are for the γ ray of 23.87 keV. The splitting has the sign of eQVzz, for the excited level's tabulated quadrupole moment Q of −132 mb (Stone, IAEA, INDC(NDS)-0833, 2021). A site's number counts its element's sites in the structure's order.", "The isomer shift is against CaSnO₃ or SnO₂, from the density at the nucleus by a straight line that is fitted to the measured shifts of 27 sites. How well it ranks similar crystals hasn't been tested.", "Spin–orbit coupling is left out, which can move the gradients at and beside Au and Sn. In our tests it moved some heavy elements' by next to nothing, and Bi's in Bi₂Se₃ by over half."], "values": {"sites": {"Sn1": {"isomer_shift_mm_per_s": 1.92, "quadrupole_splitting_mm_per_s": 0.52, "Vzz_1e21_V_per_m2": -6.25, "asymmetry": 0, "Vzz_axis": "along c"}, "Sn2": {"isomer_shift_mm_per_s": 1.98, "quadrupole_splitting_mm_per_s": -0.35, "Vzz_1e21_V_per_m2": 3.94, "asymmetry": 0.7, "Vzz_axis": "along c (towards a neighbouring Au)"}}, "mean_isomer_shift_mm_per_s": 1.96}, "structure": {"cell": {"a": 4.815, "c": 10.961}, "sites": [["Ba", "2g", 0, 0.5, 0.2484], ["Au", "1a", 0, 0, 0], ["Au", "1b", 0.5, 0.5, 0], ["Au", "2g", 0, 0.5, 0.618], ["Zn", "1c", 0.5, 0.5, 0.5], ["Sn", "1d", 0, 0, 0.5], ["Sn", "2g", 0, 0.5, 0.8712]], "relaxed_in": "r²SCAN", "starting_structure": "a calculated one from the Alexandria database"}, "ground_state": {"method": "r²SCAN", "program": "dft", "energy_above_hull_meV_per_atom": 9, "magnetic_order": "none"}, "notes_on_the_results": {"notes": ["By Löwdin's projections, Sn1's valence shell holds 1.52 s and 3.16 p electrons, of which the p orbital along the axis of Vzz holds 1.04 electrons, and the two across it 1.06 each on average; Sn2's valence shell holds 1.52 s and 2.99 p electrons, of which the p orbital along the axis of Vzz holds 0.97 electrons, and the two across it 1.01 each on average. These counts move charge from anions to cations, so they compare only between sites with like neighbours, and to about 0.03 electron. In our tests an imbalance of under 0.2 electron followed the gradient poorly. In a few test crystals an s electron was worth about +3.6 mm/s of shift, and a p electron −0.4."]}, "run_times": {"this_property": ["r²SCAN single point with electric field gradients, 2 runs (10 atoms): 21 s (726 k-points) and 29 s (1,568 k-points) on 16 vCPUs (AMD EPYC).", "r²SCAN single point (10 atoms, 384 k-points): 51 s on 4 vCPUs (AMD EPYC).", "Together these used 17 vCPU-minutes."]}}